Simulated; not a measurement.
{"formula": "Hf2MnFe", "space_group": "P4/mmm", "property": "orbital make-up of the electronic states", "method": {"name": "r²SCAN, with Löwdin's projections of the states", "program": "our DFT code", "known_error": "In our tests on 61 crystals, our DFT code and VASP agreed within 0.05 eV on a centre and 1 point on a share nine times in ten, but another choice of orbitals often changes a share by 10 to 60% of itself, and typically moves a centre by 0.1 eV, or by 0.3 for an early metal's d and 0.7 for a metal's p."}, "notes": ["Our DFT code projects the states on free atoms' orbitals, made orthogonal by Löwdin's method, and our own script averages over energy, so counts and shares are approximate.", "A shell's centre is the mean energy of the middle 80% of its filled states, over all its element's atoms, and its marks are the means around their 10% and 90% points. Its count includes its share of the bonds, so a formally empty shell has one too.", "Energies are from the Fermi level, and states are counted down to −12 eV, or −17 for Hf 5d. A shell may have gaps between its marks, so its centre is a mean and needn't be a level. Weight in a distant band can pull a mark far out, and the centre too.", "Densities of states are of both spins, and are converged to about 5%, except beside narrow peaks and in dips. Those at the Fermi level are averaged over about 0.1 eV, so beside a steep edge they take in its tail.", "The rest of the states lies in shells that aren't named, such as most elements' outer s, or in no orbital, as between the atoms. Most metals' empty p shells aren't projected on, so their neighbours' counts and shares take in part of that weight.", "These states are calculated without spin–orbit coupling, which would split Hf 5d.", "The remaining notes are on the crystal's structure and ground state.", "r²SCAN puts the magnetic metals Cr, Fe and Co too low in energy beside many of their compounds, so one that has been made can seem unstable, most of all where that element is among its competing phases.", "r²SCAN can give a metal moments that are too large, or that the real one lacks, and can choose the wrong order."], "structure": {"cell": {"a": 4.567, "c": 3.241}, "sites": [["Hf", "2e", 0, 0.5, 0.5], ["Mn", "1a", 0, 0, 0], ["Fe", "1c", 0.5, 0.5, 0]], "relaxed_in": "r²SCAN", "starting_structure": "a calculated one from the Alexandria database"}, "values": {"filled_shells": {"Hf 5d": {"electrons_per_atom": 3.2, "centre_eV": -2.13, "lower_mark_eV": -4.0, "upper_mark_eV": -0.5}, "Mn 3d": {"electrons_per_atom": 5.7, "centre_eV": -2.53, "lower_mark_eV": -3.7, "upper_mark_eV": -0.6}, "Fe 3d": {"electrons_per_atom": 6.8, "centre_eV": -1.88, "lower_mark_eV": -3.3, "upper_mark_eV": -0.5}}, "states_at_the_fermi_level_per_eV_per_atom": 1.11, "mean_states_per_eV_per_atom_in_ranges_from_the_fermi_level": {"−1.5 to 0 eV": 1.09, "−0.3 to 0 eV": 1.1, "0 to 0.3 eV": 1.06, "0 to 1.5 eV": 0.83}, "shares_at_the_fermi_level_percent": {"Mn 3d": 32, "Hf 5d": 31, "Fe 3d": 18, "the rest": 19}, "states_at_the_fermi_level_per_eV_per_atom_of_its_element": {"Hf 5d": 0.69, "Mn 3d": 1.41, "Fe 3d": 0.8}}, "ground_state": {"method": "r²SCAN", "program": "our DFT code", "energy_above_hull_meV_per_atom": 126, "magnetic_order": "ferromagnetic"}, "notes_on_the_results": {"notes": ["Within 1.5 eV of the Fermi level the density of states, per eV and atom and averaged over about 0.1 eV, is highest (1.46) at −0.65 eV. Within 1.5 eV of the Fermi level it is lowest (0.52) at +0.75 eV.", "The remaining notes are on the crystal's structure and ground state.", "Another structure of this formula, one built by analogy with a form of Hf₂TcFe, in space group Fm-3m, lies 11 meV per atom below the crystal."]}, "run_times": {"this_property": ["Our DFT code, r²SCAN single point with density of states (4 atoms, 704 k-points, 4,500-point k-mesh for the density of states, spin-polarised): 3.0 min on 4 vCPUs (Intel Xeon).", "Our DFT code, r²SCAN single point with density of states (4 atoms, 2,448 k-points, 4,500-point k-mesh for the density of states, spin-polarised): 50 s on 16 vCPUs (Intel Xeon).", "Together these used 25 vCPU-minutes."]}}